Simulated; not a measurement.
{"formula": "Ca2Sc2Si2O", "space_group": "I4/mmm", "property": "relaxed structure and formation energy", "method": {"name": "r²SCAN", "program": "dft", "known_error": "On alloys and other crystals with few anions or none in our tests, it missed measured formation enthalpies by 0.05 eV per atom and volumes by 1.5% on average. Its competing phases and elements may have used one too. Put on one zero, their energies agreed within 0.13 meV per atom in nine of ten, but about one magnetic run in fifty ended in another state."}, "notes": ["A learned potential took the relaxation's first steps, and DFT finished it. No distortion of lower symmetry was looked for, except any that an order of spins or orbitals brings, so the crystal may be unstable against one.", "The hull is built from a list of measured and predicted phases of these elements, in the same method. Most of those were relaxed by a learned potential and then loosely by DFT, which in a few left the potential's cell as it was.", "In our tests the cohesive energies of 22 transition metals missed by 0.4 eV per atom on average, and a compound carries its elements' errors in proportion.", "The states at the Fermi level are averaged over about 0.1 eV.", "Our list of phases has no other structure of this formula, so none was compared."], "caution": "Some of these results are doubtful; see the notes after them.", "values": {"formation_energy_eV_per_atom": -1.493, "energy_above_hull_meV_per_atom": 0, "cohesive_energy_eV_per_atom": 4.98, "band_gap_eV": 0.0, "states_at_fermi_level_per_eV_per_atom": 0.09, "unenhanced_sommerfeld_coefficient_mJ_per_K2_per_mol_of_atoms": 0.22, "density_g_per_cm3": 2.81, "volume_Å3_per_atom": 20.45, "magnetic_order": "none", "dimensions_of_bonding": 3, "is_polar": false, "nearest_neighbours_Å": {"Sc–O": 2.15, "Ca–O": 2.65, "Sc–Si": 2.88}, "neighbours": {"Ca": "1 O at 2.65 Å and 5 Si (4 at 3.13 and 1 at 3.16 Å)", "Sc": "2 O at 2.15 Å (180° apart), 4 Si at 2.88 Å and 4 Sc at 3.05 Å", "Si": "4 Sc at 2.88 Å and 5 Ca (4 at 3.13 and 1 at 3.16 Å)", "O": "4 Sc at 2.15 Å and 2 Ca at 2.65 Å [OSc₄Ca₂ octahedron, uneven bonds]"}, "shortest_distances_of_other_pairs_Å": {"Ca–Sc": 3.41, "Si–Si": 3.82, "Ca–Ca": 3.89}, "lowest_mixture_of_other_formulas": [{"formula": "Ca3SiO", "space_group": "Imma", "share_of_atoms": 0.357, "formation_energy_eV_per_atom": -1.64, "structure_is_from": "the Materials Project"}, {"formula": "Sc5Si3", "space_group": "P6_3/mcm", "share_of_atoms": 0.286, "formation_energy_eV_per_atom": -0.81, "structure_is_from": "the Materials Project"}, {"formula": "ScSi", "space_group": "Cmcm", "share_of_atoms": 0.214, "formation_energy_eV_per_atom": -0.87, "structure_is_from": "the Materials Project"}, {"formula": "CaO", "space_group": "Fm-3m", "share_of_atoms": 0.143, "formation_energy_eV_per_atom": -3.219, "structure_is_from": "the Materials Project"}], "energy_above_that_mixture_meV_per_atom": -30}, "structure": {"cell": {"a": 4.308, "c": 15.423}, "sites": [["Ca", "4e", 0, 0, 0.1716], ["Sc", "4c", 0, 0.5, 0], ["Si", "4e", 0, 0, 0.3762], ["O", "2a", 0, 0, 0]], "relaxed_in": "r²SCAN", "before_relaxation": {"source": "a guess, made by putting other elements into a known structure and scaling its cell", "space_group": "I4/mmm", "cell": {"a": 4.292, "c": 15.755}, "sites": [["Ca", "4e", 0, 0, 0.1679], ["Sc", "4c", 0, 0.5, 0], ["Si", "4e", 0, 0, 0.3712], ["O", "2a", 0, 0, 0]]}}, "notes_on_the_results": {"notes": ["The formation energy is relative to fcc Ca, hcp Sc (ferromagnetic in r²SCAN, unlike the real metal; the moments lower it by about 40 meV per atom), diamond Si and O₂ molecules.", "No moments survive from a start with parallel spins.", "It has no gap, as the valence and conduction bands overlap, by at least 0.21 eV.", "Its bands, in r²SCAN, touch or overlap only slightly, and that functional can close a real gap."]}, "run_times": {"relaxation_and_ground_state": ["The learned potential PET-MAD, first guess at the structure, which DFT may not use (7 atoms): 16 s on 4 vCPUs (AMD EPYC).", "r²SCAN single point, 4 runs (7 atoms): from 8 s (243 k-points, light settings) to 16 s (800 k-points) on 4 vCPUs (AMD EPYC), summing to 48 s.", "r²SCAN relaxation (7 atoms, 288 k-points, 5 steps): 16 s on 4 vCPUs (AMD EPYC).", "r²SCAN single point with band energies, 3 runs (7 atoms, 400 k-points): from 11 s (bands at 20 k-points) to 21 s (bands at 172 k-points) on 4 vCPUs (AMD EPYC), summing to 47 s.", "r²SCAN single point with band energies (7 atoms, 400 k-points, bands at 545 k-points): 10 s on 16 vCPUs (AMD EPYC).", "Together these used 11 vCPU-minutes."]}}